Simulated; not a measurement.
{"formula": "Ni6InBi", "space_group": "P4/mmm", "property": "electric field gradients and quadrupole couplings", "method": {"name": "r²SCAN", "program": "our DFT code", "known_error": "In our tests on 74 crystals, none a known magnet or with a U, 83 quadrupole couplings lay typically 10% from the measured ones, but small ones can be far off, and in four salts with nearly degenerate d orbitals Fe's Mössbauer splittings were mostly 1.6 to 3 times too large."}, "notes": ["The gradients are for atoms at rest. Vzz is the tensor's principal value of largest size. A coupling is the size of eQVzz/h, for the isotope's tabulated quadrupole moment Q (Stone, IAEA, INDC(NDS)-0833, 2021, and for Bi arXiv:2503.19488). A site's number counts its element's sites in the structure's order. The gradients are calculated with harder PAW data than usual, which can change the gradients at elements other than Bi by about a tenth.", "Spin–orbit coupling is left out, which can move the gradients at and beside In and Bi. In our tests it moved some heavy elements' by next to nothing, and Bi's in Bi₂Se₃ by over half.", "The gradients are those of the magnetic state, whose order, uneven filling of the orbitals or slight distortion can give a site a gradient or an asymmetry that the structure's symmetry forbids. Where it makes a site's atoms differ, the largest is given. An NQR line leaves out the hyperfine field of that order, which would split it."], "caution": "Some of these results are doubtful; see the notes after them.", "values": {"sites": {"Ni1": {"Vzz_1e21_V_per_m2": -2.33, "asymmetry": 0.0, "isotope": "61Ni", "quadrupole_coupling_size_MHz": 9.12, "highest_NQR_line_MHz": 4.56}, "Ni2": {"Vzz_1e21_V_per_m2": -5.25, "asymmetry": 0.0, "isotope": "61Ni", "quadrupole_coupling_size_MHz": 20.6, "highest_NQR_line_MHz": 10.3}, "Ni3": {"Vzz_1e21_V_per_m2": -3.57, "asymmetry": 0.06, "isotope": "61Ni", "quadrupole_coupling_size_MHz": 14.0, "highest_NQR_line_MHz": 7.0}, "In": {"Vzz_1e21_V_per_m2": -0.22, "asymmetry": 0.0, "isotope": "115In", "quadrupole_coupling_size_MHz": 4.19, "highest_NQR_line_MHz": 0.698}, "Bi": {"Vzz_1e21_V_per_m2": 4.66, "asymmetry": 0.0, "Vzz_axis": "along c", "isotope": "209Bi", "quadrupole_coupling_size_MHz": 47.5, "highest_NQR_line_MHz": 7.92}}}, "structure": {"cell": {"a": 3.738, "c": 7.474}, "sites": [["Ni", "1a", 0, 0, 0], ["Ni", "1b", 0, 0, 0.5], ["Ni", "4i", 0, 0.5, 0.2449], ["In", "1c", 0.5, 0.5, 0], ["Bi", "1d", 0.5, 0.5, 0.5]], "relaxed_in": "r²SCAN", "starting_structure": "a guess, made by putting other elements into a known structure and scaling its cell"}, "ground_state": {"method": "r²SCAN", "program": "our DFT code", "energy_above_hull_meV_per_atom": 130, "magnetic_order": "ferromagnetic", "kind_of_order_is_decided_in_this_method": false}, "notes_on_the_results": {"notes": ["By Löwdin's projections, Bi's p orbital along the axis of Vzz holds 1.14 electrons, and the two across it 1.17 each on average. These counts move charge from anions to cations, so they compare only between sites with like neighbours, and to about 0.03 electron. In our tests an imbalance of under 0.2 electron followed the gradient poorly.", "The gradient at Ni1, Ni2 and Ni3 is less sure than the known error says. In our repeats of gradients over 0.3 × 10²¹ V/m² that passed our other checks, our DFT code's and VASP's sizes differed by over a quarter at 17 of 48 sites of Ni and 12 of 44 of Ir, against 4% of all others.", "At Ni1, Ni2, Ni3 and In, a coarser mesh of k-points may change the gradient by up to a quarter, or by 0.04 × 10²¹ V/m² where it is small.", "The remaining notes are on the crystal's structure and ground state.", "The magnetic order is undecided, since the lowest states are too close to rank with confidence. DFT often gives a metal weak moments that the real one lacks, so this one's may not be real."]}, "run_times": {"this_property": ["Our DFT code, r²SCAN single point with electric field gradients, 2 runs (8 atoms, spin-polarised, 800 eV cutoff): 95 s (1,728 k-points) and 2.6 min (3,872 k-points) on 16 vCPUs (AMD EPYC).", "Our DFT code, r²SCAN single point (8 atoms, 968 k-points, spin-polarised): 94 s on 4 vCPUs (AMD EPYC).", "Together these used 74 vCPU-minutes."]}}